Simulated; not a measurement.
{"formula": "YMg4Ag5", "space_group": "P4/mmm", "property": "Bader charges", "method": {"name": "r²SCAN, with Bader's analysis of the density", "program": "our DFT code", "known_error": "In our tests on over 100 crystals, our DFT code's and VASP's mean charges of an element differed by 0.01 e in the median, and by about 0.3 e at most, in perchlorates, where our DFT code's match a calculation with all the electrons."}, "notes": ["A Bader charge is not an oxidation state: in a salt it's usually smaller, and in an alloy it also counts how the atoms share the space.", "Our own script averages the atoms' charges, and gives any maximum of the density on a bond between two like atoms of a non-metal or metalloid to those atoms.", "Electrons between the atoms, as in an electride, count as an atom's unless the density has a maximum there."], "values": {"mean_charges_e": {"Y": 1.56, "Mg": 1.54, "Ag": -1.55}, "mean_basin_volumes_Å3": {"Y": 16.7, "Mg": 6.4, "Ag": 29.9}}, "structure": {"cell": {"a": 3.363, "c": 16.986}, "sites": [["Y", "1a", 0, 0, 0], ["Mg", "2g", 0, 0, 0.2131], ["Mg", "2g", 0, 0, 0.4051], ["Ag", "1d", 0.5, 0.5, 0.5], ["Ag", "2h", 0.5, 0.5, 0.1194], ["Ag", "2h", 0.5, 0.5, 0.3101]], "relaxed_in": "r²SCAN", "starting_structure": "a calculated one from the Alexandria database"}, "ground_state": {"method": "r²SCAN", "program": "our DFT code", "energy_above_hull_meV_per_atom": 25, "magnetic_order": "none"}, "run_times": {"this_property": ["Our DFT code, r²SCAN single point with Bader charges (10 atoms, 484 k-points): 21 s on 4 vCPUs (AMD EPYC)."]}}